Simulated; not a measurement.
{"title": "C₃H₈(g) → CH(CH₃)₂* + H*, at two bonded surface atoms (bare Al and bare N) on AlN(11-20)", "sort": "dissociative adsorption", "process": "epitaxy on AlN from the vapour, or its doping, pretreatment or contamination", "equation": "C₃H₈(g) → CH(CH₃)₂* + H*", "surface": "AlN(11-20): the unreconstructed a-plane. It is clean. The site is two bonded surface atoms (Al and N), which are bare. In the equation, * marks a group on the surface.", "molecules": ["propane"], "series": [{"series": "dissociative adsorption, as the reaction changes (crystal: AlN; face: (11-20); cover of the other sites: none; at two bonded surface atoms (bare Al and bare N))", "what_changes": "the reaction", "here": "C₃H₈(g) → CH(CH₃)₂* + H*"}, {"series": "dissociative adsorption, as the crystal changes (reaction: C₃H₈(g) → CH(CH₃)₂* + H*; face: (11-20); cover of the other sites: none; site: two bonded surface atoms)", "what_changes": "the crystal", "here": "AlN, at two bonded surface atoms (bare Al and bare N)"}, {"series": "dissociative adsorption, as the face changes (reaction: C₃H₈(g) → CH(CH₃)₂* + H*; crystal: AlN; cover of the other sites: none)", "what_changes": "the face", "here": "(11-20), at two bonded surface atoms (bare Al and bare N)"}], "method": {"slab": "The slab has 5 atomic layers, and was built at the bulk's r²SCAN+rVV10 lattice constants. Its lowest layer is held, as is the underside's ending of H. The top's reconstruction and cover were chosen, and weren't tested against others. For this record DFT relaxed all but the 32 held atoms of the slab's 96 (Al₄₀N₄₀H₁₆), in a periodic cell of 10.75 by 9.95 Å at 90° (1.07 nm²) that is 25 Å high. Any DFT that went into making the slab beforehand, as for its lattice constants, was done in our DFT code, another plane-wave PAW code.", "dft": "Plane-wave PAW DFT in VASP 6.6.1, with a cutoff of 500 eV, a 2×2 mesh of k-points shifted from Γ by 0.5 and 0.5 of a step, Gaussian smearing of 0.02 eV and a dipole correction. Each gas is one molecule in a box, at the same cutoff. The PAW datasets are VASP's Al, C_GW_new, H_GW and N_GW_new, whose projectors are applied in real space on slabs. Structures were converged on r²SCAN+rVV10's own forces, to 0.03 eV/Å unless a doubt says otherwise, by our optimiser, in which a learned potential only chooses the next point. Each energy is then a single point from a fresh start, with its total moment held at a whole number. Where a closed shell on a slab had orbitals that polarise easily, or a narrow gap, a start with opposed moments was tried too, and a triplet if that won, if the gap was narrow or, in r²SCAN+rVV10, if one atom had filled and empty levels close together. A molecule with a small gap was tried at other total moments. Other methods began from r²SCAN+rVV10's moments, and on a slab kept an open shell's total. The lowest state is given, and that search can miss a lower one. The values in HSE06-D3(BJ), rev-vdW-DF2 and RPBE are such single points on r²SCAN+rVV10's structures, and not those methods' own minima or saddles. RPBE has no dispersion term, so can put a state that dispersion binds, as it does a large adsorbed molecule, far too high. Short launches in RPBE start each run, seed its spins, and print the charges of r²SCAN+rVV10's orbitals, which they then hold still. Their energies and forces, of which VASP can warn, aren't used.", "search": "Paths were searched with the potential PET-MAD (PET-MAD-S 1.6, learned from r²SCAN without spin), with D3(BJ) added. From 2 choices of reacting atoms it relaxed 104 poses with the bonds half made, tried to climb from 15 of them to saddles, and drove the bonds from 10 other starts, and found 20 paths, repeats included. The choices were of these sorts: CH(CH₃)₂ goes to the Al atom and H to the N atom; CH(CH₃)₂ goes to the N atom and H to the Al atom. 2 of the lowest paths were then tried in DFT. The record gives one that runs downhill from the gas if there is one, and otherwise the lowest, preferring those without side reactions. Each saddle has a negative curvature in DFT, and was followed down on both sides. A lower path, or another reaction altogether, may exist. Any barrier between the gas and the path's start wasn't searched for in DFT.", "zero_point_terms": "They are harmonic, from the vibrations of 17 atoms at and around the reacting bonds, with all the others held. Each is for r²SCAN+rVV10's own states, and needn't suit a method whose value is between others. DFT's are from central differences of 0.03 Å, which soften the turning of an X–H, so that a free H₂'s or HF's reads up to about 200i cm⁻¹. "}, "known_errors": ["This sort of step missed our check against measurements. Against 3 measured activation energies of hydrides' and HCl's sticking on Si(001) and Ge(001), with zero-point terms added and the lowest of our mechanisms for each, r²SCAN+rVV10 was off by 0.33 eV on average (98% of their mean size), and too low in each. On the same structures the error was 0.26 eV (77%) in HSE06-D3(BJ), 0.21 eV (62%) in rev-vdW-DF2, 0.19 eV (57%) in RPBE. An apparent activation energy of sticking is only a rough measure of the saddle's energy from the gas. These checks, and any counts of repeated searches, are from calculations in our DFT code, another code. On our DFT code's structures for 81 cases, VASP's barriers and energies differed from that code's by a mean 0.016 eV in r²SCAN+rVV10 (1.4% of their mean size), by 0.009 eV or less in HSE06-D3(BJ) and RPBE (under 1%), and by 0.031 eV in rev-vdW-DF2 (3%). In the 38 quickest of 64 cases that were repeated whole, r²SCAN+rVV10's values differed by a median 0.013 eV (1%). But three of those searches ended with another path or site, and had values up to fourfold, or 1.5 eV, apart.", "In 94 random steps of this kind, a second search with two to four times the tries found a path more than 0.1 eV lower, or one with no barrier, in 6, where barriers averaged 1.0 eV. Six slower ones hadn't ended, and neither search can find a mechanism that wasn't among its routes.", "In our DFT code, a finer k-mesh moved barriers and reaction energies by under 0.01 eV on average (under 1%), and by 0.17 eV at most.", "Energies are electronic ones, extrapolated to no smearing, with no zero-point, thermal or entropy terms and no spin–orbit coupling. They hold for this slab and coverage, and the slab's size wasn't varied for this case."], "reacting_bonds": {"site_and_mechanism": "CH(CH₃)₂ goes to the Al atom and H to the N atom", "bonds_to_form": ["C97–Al10", "H106–N7"], "bonds_to_break": ["C97–H106"]}, "outcome": "One saddle was found on the path.", "values": [{"quantity": "barrier", "definition": "The energy of the saddle less that of the path's start.", "eV": {"r²SCAN+rVV10": 1.46, "HSE06-D3(BJ)": 1.5, "rev-vdW-DF2": 1.44, "RPBE": 1.45}, "agreement": "The slab's 3 methods with dispersion span 0.06 eV, or 4% of r²SCAN+rVV10's value.", "zero_point_term_to_add_eV": {"r²SCAN+rVV10": -0.13}}, {"quantity": "saddle's energy from the gas", "definition": "The energy of the saddle less that of the reactants apart. It's negative where the saddle lies below the gas's level.", "eV": {"r²SCAN+rVV10": 0.89, "HSE06-D3(BJ)": 0.85, "rev-vdW-DF2": 0.94, "RPBE": 1.65}, "agreement": "The slab's 3 methods with dispersion agree on the sign, and span 0.09 eV, or 10% of r²SCAN+rVV10's value. RPBE, without dispersion, has the same sign as r²SCAN+rVV10.", "zero_point_term_to_add_eV": {"r²SCAN+rVV10": -0.1}}, {"quantity": "reverse barrier", "definition": "The energy of the saddle less that of the path's end.", "eV": {"r²SCAN+rVV10": 1.51, "HSE06-D3(BJ)": 1.57, "rev-vdW-DF2": 1.49, "RPBE": 1.43}, "agreement": "The slab's 3 methods with dispersion span 0.08 eV, or 5% of r²SCAN+rVV10's value.", "zero_point_term_to_add_eV": {"r²SCAN+rVV10": -0.08}}, {"quantity": "largest rise", "definition": "Each method's own largest rise from one state to a later one, between the reactants and the products, among the states that it calculated. In r²SCAN+rVV10 it's from the path's start to the saddle.", "eV": {"r²SCAN+rVV10": 1.46, "HSE06-D3(BJ)": 1.5, "rev-vdW-DF2": 1.44, "RPBE": 1.65}, "agreement": "The slab's 3 methods with dispersion span 0.06 eV, or 4% of r²SCAN+rVV10's value.", "zero_point_term_to_add_eV": {"r²SCAN+rVV10": -0.13}}, {"quantity": "adsorption energy", "definition": "The energy of the path's start less that of the reactants apart. It's negative where the gas binds, before it reacts. Only places near the reacting sites were searched.", "eV": {"r²SCAN+rVV10": -0.57, "HSE06-D3(BJ)": -0.65, "rev-vdW-DF2": -0.5, "RPBE": 0.2}, "agreement": "The slab's 3 methods with dispersion agree on the sign, and span 0.15 eV, or 26% of r²SCAN+rVV10's value. RPBE, without dispersion, has the opposite sign to r²SCAN+rVV10.", "zero_point_term_to_add_eV": {"r²SCAN+rVV10": 0.02}}, {"quantity": "reaction energy", "definition": "The energy of the path's end less that of the reactants apart. It's negative where the step releases energy. The product is the minimum in which this path ends, and may not be the lowest.", "eV": {"r²SCAN+rVV10": -0.62, "HSE06-D3(BJ)": -0.73, "rev-vdW-DF2": -0.55, "RPBE": 0.22}, "agreement": "The slab's 3 methods with dispersion agree on the sign, and span 0.18 eV, or 29% of r²SCAN+rVV10's value. RPBE, without dispersion, has the opposite sign to r²SCAN+rVV10.", "zero_point_term_to_add_eV": {"r²SCAN+rVV10": -0.02}}, {"quantity": "reaction energy to the lowest product found", "definition": "The same equation's energy, to the lowest product of a separate search over sites and conformers, which a learned potential proposed and DFT relaxed. No path to that product was calculated. This case's series take this value. Its route or site, before it relaxed: CH(CH₃)₂ goes to the Al atom and H to the N atom. In it N7 is bonded to H106, Al5, Al25 and Al10; Al10 is bonded to N12, N24, C97 and N7; C97 is bonded to H107, C98, C102 and Al10; H106 is bonded to N7.", "eV": {"r²SCAN+rVV10": -0.71, "HSE06-D3(BJ)": -0.82, "rev-vdW-DF2": -0.63, "RPBE": 0.14}, "agreement": "The slab's 3 methods with dispersion agree on the sign, and span 0.19 eV, or 27% of r²SCAN+rVV10's value. RPBE, without dispersion, has the opposite sign to r²SCAN+rVV10."}], "rate_constants": {"about": "log₁₀ of rates in s⁻¹ over one saddle at one site, by harmonic transition-state theory. Each takes its method's energies, and r²SCAN+rVV10's quantum vibrations of the atoms that the zero-point terms cover, with those under 50 cm⁻¹ raised to that. The spread is that of the methods with dispersion. It isn't the whole error, since tunnelling, other paths, anharmonic motion and the other atoms' entropy are left out. None is given where a barrier is too low for the theory, or from a molecule that the method binds by under 3kT. They haven't been checked against measurements, and aren't rates of growth or etching.", "tables": [{"of": "From the gas over the saddle. It's for a free site and an ideal gas at 1 Torr, and holds while adsorbed molecules mostly desorb again. None is given where they would mostly fill the site.", "rates": [{"celsius": 1100, "log10_per_second": {"r²SCAN+rVV10": -1.3, "HSE06-D3(BJ)": -1.1, "rev-vdW-DF2": -1.5, "RPBE": -4.1}, "spread_in_decades": 0.4}, {"celsius": 1350, "log10_per_second": {"r²SCAN+rVV10": -0.7, "HSE06-D3(BJ)": -0.6, "rev-vdW-DF2": -0.9, "RPBE": -3.1}, "spread_in_decades": 0.3}, {"celsius": 1600, "log10_per_second": {"r²SCAN+rVV10": -0.2, "HSE06-D3(BJ)": -0.1, "rev-vdW-DF2": -0.4, "RPBE": -2.3}, "spread_in_decades": 0.3}]}, {"of": "From the path's start over the saddle. The molecule can desorb instead, so this doesn't rank gases by how readily they react.", "rates": [{"celsius": 1100, "log10_per_second": {"r²SCAN+rVV10": 7.1, "HSE06-D3(BJ)": 7.0, "rev-vdW-DF2": 7.2, "RPBE": null}, "spread_in_decades": 0.2}, {"celsius": 1350, "log10_per_second": {"r²SCAN+rVV10": 7.9, "HSE06-D3(BJ)": 7.8, "rev-vdW-DF2": 8.0, "RPBE": null}, "spread_in_decades": 0.2}, {"celsius": 1600, "log10_per_second": {"r²SCAN+rVV10": 8.5, "HSE06-D3(BJ)": 8.4, "rev-vdW-DF2": null, "RPBE": null}}]}, {"of": "Backwards from the path's end over the saddle.", "rates": [{"celsius": 1100, "log10_per_second": {"r²SCAN+rVV10": 7.7, "HSE06-D3(BJ)": 7.5, "rev-vdW-DF2": 7.8, "RPBE": 8.0}, "spread_in_decades": 0.3}, {"celsius": 1350, "log10_per_second": {"r²SCAN+rVV10": 8.5, "HSE06-D3(BJ)": 8.3, "rev-vdW-DF2": 8.6, "RPBE": 8.8}, "spread_in_decades": 0.3}, {"celsius": 1600, "log10_per_second": {"r²SCAN+rVV10": 9.1, "HSE06-D3(BJ)": 9.0, "rev-vdW-DF2": 9.2, "RPBE": 9.3}, "spread_in_decades": 0.2}]}]}, "notes": ["HSE06-D3(BJ)'s exact exchange is on VASP's coarser grid (PRECFOCK = Fast). "], "states": {"about": "All of these are r²SCAN+rVV10's, unless a key names another method. An atom's number is its place in the cell, and a bonded neighbour is any atom within about 1.3 times the sum of the covalent radii, which at a saddle can be a mere contact. Energies count from the surface before the step, with any arriving gas far away. An imaginary wavenumber is from DFT's curvature along a direction that the optimiser's model gave, so its size is roughly a lower limit. A slab's gap and edges are those of the whole thin slab at its k-points, surface states and underside included, so they aren't the material's own. Those points omit Γ, so they can overstate even the slab's gap, and serve only to compare states. Where a molecule has no bound empty level, its LUMO is a state of its box. The dipole is the whole cell's, and is positive where its positive end is on top. Bader's charges are from VASP's smooth valence density, in basins that critic2 found, and in tests lay up to 0.23 e from those of our DFT code (about 6% of Si's, and 10% of H's). ", "in_order": [{"state": "the surface before the step", "is": "a minimum", "bonded_neighbours_Å": {"N7": "Al5 1.78, Al10 1.79, Al25 1.85", "Al10": "N12 1.78, N7 1.79, N24 1.85"}, "bader_charges_e": {"N7": -2.34, "Al10": 2.34}, "gap_eV": {"r²SCAN+rVV10": 4.03, "HSE06-D3(BJ)": 4.75}, "band_edges_from_the_vacuum_eV": {"r²SCAN+rVV10": {"highest_filled": -6.06, "lowest_empty": -2.03}, "HSE06-D3(BJ)": {"highest_filled": -6.55, "lowest_empty": -1.8}}, "dipole_e_Å": 0.78}, {"state": "the arriving gas", "is": "a molecule of C₃H₈", "lengths_Å": {"C97–H106": 1.1}, "bonded_neighbours_Å": {"C97": "H106 1.10, H107 1.10, C98 1.52, C102 1.52", "H106": "C97 1.10"}, "bader_charges_e": {"C97": 0.07, "H106": -0.02}, "homo_lumo_gap_eV": {"r²SCAN+rVV10": 7.88, "HSE06-D3(BJ)": 8.28}}, {"state": "the path's start", "is": "a minimum", "energy_eV": -0.57, "lengths_Å": {"C97–Al10": 2.62, "H106–N7": 2.88, "C97–H106": 1.1}, "bonded_neighbours_Å": {"N7": "Al5 1.78, Al10 1.81, Al25 1.85", "Al10": "N12 1.79, N7 1.81, N24 1.88", "C97": "H106 1.10, H107 1.12, C98 1.52, C102 1.52", "H106": "C97 1.10"}, "bader_charges_e": {"N7": -2.33, "Al10": 2.38, "C97": -0.01, "H106": -0.02, "sum over the atoms from the gas": -0.06}, "gap_eV": {"r²SCAN+rVV10": 3.99, "HSE06-D3(BJ)": 4.73}, "dipole_e_Å": 1.0}, {"state": "the saddle", "is": "a saddle", "energy_eV": 0.89, "lengths_Å": {"C97–Al10": 2.16, "H106–N7": 1.32, "C97–H106": 1.49}, "angles_deg": {"H106–C97–Al10": 52, "C97–H106–N7": 160}, "imaginary_wavenumber_per_cm": 1445, "bonded_neighbours_Å": {"N7": "H106 1.32, Al5 1.81, Al25 1.87, Al10 1.92", "Al10": "H106 1.72, N12 1.80, N24 1.89, N7 1.92, C97 2.16", "C97": "H107 1.11, C98 1.53, C102 1.53, Al10 2.16", "H106": "N7 1.32, Al10 1.72"}, "bader_charges_e": {"N7": -2.17, "Al10": 2.39, "C97": -0.5, "H106": 0.31, "sum over the atoms from the gas": -0.24}, "gap_eV": {"r²SCAN+rVV10": 3.55, "HSE06-D3(BJ)": 4.3}, "dipole_e_Å": 0.79}, {"state": "the path's end", "is": "a minimum", "energy_eV": -0.62, "lengths_Å": {"C97–Al10": 1.99, "H106–N7": 1.02, "C97–H106": 3.22}, "bonded_neighbours_Å": {"N7": "H106 1.02, Al5 1.84, Al25 1.92, Al10 2.01", "Al10": "N12 1.84, N24 1.93, N7 2.01, C97 1.99", "C97": "H107 1.10, C102 1.52, C98 1.54, Al10 1.99", "H106": "N7 1.02"}, "bader_charges_e": {"N7": -2.04, "Al10": 2.36, "C97": -0.55, "H106": 0.42, "sum over the atoms from the gas": -0.35}, "gap_eV": {"r²SCAN+rVV10": 3.14, "HSE06-D3(BJ)": 3.93}, "dipole_e_Å": 0.71}]}, "structures": {"about": "Positions in Å of the reacting groups and the atoms that hold them, with the vacuum along +z. The slab is periodic in its plane, so two bonded atoms may be printed a cell apart. The minima and saddles are r²SCAN+rVV10's.", "the path's start": "Al5 4.64 2.60 13.31; N7 4.49 4.36 13.49; Al10 6.15 5.06 13.40; N12 6.27 6.85 13.48; N24 7.17 4.39 11.97; Al25 3.58 4.98 12.00; C97 7.36 4.55 15.67; C98 8.07 5.76 16.25; H99 7.75 6.68 15.74; H100 7.85 5.86 17.31; H101 9.15 5.64 16.13; C102 7.75 3.23 16.33; H103 7.26 2.39 15.84; H104 8.83 3.09 16.26; H105 7.48 3.24 17.39; H106 6.27 4.67 15.73; H107 7.70 4.45 14.61", "the saddle": "Al5 4.63 2.54 13.29; N7 4.46 4.33 13.51; Al10 6.23 5.06 13.50; N12 6.26 6.86 13.44; N24 7.16 4.39 12.00; Al25 3.57 4.99 12.01; C97 6.20 4.64 15.62; C98 5.78 5.86 16.45; H99 6.17 6.79 16.03; H100 4.69 5.94 16.49; H101 6.13 5.78 17.49; C102 5.86 3.35 16.37; H103 6.26 2.47 15.85; H104 6.26 3.36 17.39; H105 4.78 3.22 16.46; H106 5.09 4.49 14.65; H107 7.31 4.67 15.51", "the path's end": "Al5 4.65 2.52 13.29; N7 4.49 4.34 13.51; Al10 6.37 5.02 13.65; N12 6.24 6.85 13.46; N24 7.14 4.39 12.00; Al25 3.58 5.01 11.95; C97 7.06 4.62 15.48; C98 5.96 5.02 16.46; H99 5.54 6.01 16.24; H100 5.13 4.30 16.46; H101 6.31 5.06 17.50; C102 7.65 3.28 15.92; H103 8.45 2.93 15.25; H104 8.08 3.34 16.93; H105 6.89 2.49 15.92; H106 4.03 4.64 14.37; H107 7.86 5.37 15.57"}, "run_times": ["relaxations with the learned potential PET-MAD and D3(BJ) (96 atoms): 29 s on 8 vCPUs (Intel Xeon).", "search for the step's paths with the learned potential PET-MAD and D3(BJ) (107 atoms): 1,853 s on 16 vCPUs (AMD EPYC).", "r²SCAN+rVV10 relaxation in VASP, with the learned potential PET-MAD choosing the steps, 7 runs (96 to 107 atoms): 212 to 649 s each on 32 vCPUs (AMD EPYC, Intel Xeon).", "r²SCAN+rVV10 single point in VASP, after a rough start in RPBE, 10 runs (96 to 107 atoms): 188 to 827 s each on 32 vCPUs (AMD EPYC, Intel Xeon).", "r²SCAN+rVV10 relaxation of a molecule in VASP, with the learned potential PET-MAD choosing the steps (11 atoms): 1,360 s on 8 vCPUs (AMD EPYC).", "r²SCAN+rVV10 single point of a molecule in VASP, after a rough start in RPBE (11 atoms): 146 s on 8 vCPUs (AMD EPYC).", "r²SCAN+rVV10 search for saddles and their ends in VASP, with the learned potential PET-MAD choosing the steps (107 atoms): 4,589 s on 32 vCPUs (AMD EPYC).", "rev-vdW-DF2 single point of a molecule in VASP, after a rough start in RPBE (11 atoms): 40 s on 8 vCPUs (AMD EPYC).", "RPBE single point of a molecule in VASP, after a rough start in RPBE (11 atoms): 34 s on 8 vCPUs (AMD EPYC).", "HSE06-D3(BJ) single point of a molecule in VASP, after a rough start in RPBE (11 atoms): 51 s on 8 vCPUs (AMD EPYC).", "rev-vdW-DF2 single point in VASP, after a rough start in RPBE, 5 runs (96 to 107 atoms): 220 to 340 s each on 16 vCPUs (AMD EPYC, Intel Xeon).", "RPBE single point in VASP, after a rough start in RPBE, 5 runs (96 to 107 atoms): 199 to 278 s each on 16 vCPUs (AMD EPYC, Intel Xeon).", "HSE06-D3(BJ) single point in VASP, after a rough start in RPBE, 5 runs (96 to 107 atoms): 654 to 1,595 s each on 32 vCPUs (AMD EPYC, Intel Xeon).", "r²SCAN+rVV10 force constants by finite differences in VASP, 4 runs (96 to 107 atoms): 7,006 to 11,161 s each on 32 vCPUs (AMD EPYC).", "r²SCAN+rVV10 force constants by finite differences in VASP (11 atoms): 1,532 s on 8 vCPUs (AMD EPYC).", "search for the lowest product with the learned potential PET-MAD and D3(BJ) (107 atoms): 418 s on 16 vCPUs (AMD EPYC)."]}